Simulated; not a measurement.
{"material": "amorphous Zr₂Al₂O₇", "defect": "Pb in place of Al", "method": "These results are calculated by density functional theory, in the hybrid HSE06 unless a key names another functional. The film is modelled by 6 periodic cells, with no surface, which were chosen from 8 for a low energy and a wide gap. First the learned potential PET-MAD-S 1.6 quenched them from the melt at about 60 K/ps, with springs to keep hot anions from pairing. r²SCAN then aged each by keeping whichever of over 100 local disturbances lowered it, and r²SCAN+rVV10 relaxed it to zero stress. Plain r²SCAN then relaxed its atoms once more. Each site is a random Al atom of a cell. The film only relaxes about the defect, and isn't melted or annealed with it, so an impurity that was there during growth may be bonded otherwise. Our plane-wave PAW DFT code relaxed each charge at fixed volume and spin, first in r²SCAN (500 eV) from distorted starts and from the neighbouring charges' structures, and then in HSE06 (450 eV) from the best of those, at Γ. Spin–orbit coupling and zero-point motion are left out. Charged cells have Kumagai and Oba's correction, and vertical levels that of Gake et al., both in our own code, with the film's dielectric constants from perturbation theory in r²SCAN, at Γ in one to three of its cells.", "known_error": "In our tests, mostly on vacancies, H and main-group guests in oxides and nitrides, a site's thermodynamic level in HSE06 moved by 0.05 eV in VASP at the same structures (root mean square), by 0.2 in a cell four times as large, and by 0.2 with 60% more starts, which moved a mean of six sites by 0.1. Most hardly moved, and a few by 1 eV or more. Those starts moved HSE06's vertical levels by 0.4 eV, and formation energies in both HSE06 and r²SCAN by 0.2, apart from two sites in Si₃N₄. Where we compared them, HSE06's gaps of such cells lay from about 1.5 eV under measured ones (SiO₂ and AlN) to about 1 over (Nb₂O₅), so whether a level near an edge is in a real film's gap isn't settled.", "check_against_measurements": "In HSE06, eleven vertical levels in amorphous oxides were 0.9 eV from measured absorption, photoemission and detrapping energies (root mean square), which misses our bar of 0.6, though an absorption also has the attraction that these leave out. The error in a change was 1.2 eV, against 2.1 for predicting none. HSE06's thermodynamic levels in two silicate glasses failed against redox potentials in melts: under 80% of pairs were in order, and changes were worse than predicting none. A melt compensates each charge and these cells don't, and the errors follow the defect's charge, by about 1 eV for each unit.", "definitions": "A level is the Fermi level at which two relaxed charges are equal in energy, whatever barrier lies between them. A vertical level keeps the atoms of its first charge, and has no attraction between electron and hole. Each method's edges are its own highest filled and lowest empty levels of the same cell with nothing added. They can be tail states, and they and the film's own traps can lie on the miscoordinated atoms that a fast quench leaves. U is the level at which a charge gains an electron less that at which it loses one. It is given only at sites where every carrier is on or beside the defect, and the spin on the Pb changes in both steps with no bond between anions made or broken, so its mean needn't be the difference of the mean levels. A carrier counts as spread if under about half of it lies in a sphere of 15 atoms' volume. So small a cell can't hold a shallow, hydrogen-like state. A state with no unpaired electron is spin-restricted. Each method has its own state of each charge, which is the lowest that it found, except that one with a spread carrier has to be 0.7 eV lower to count, and one with a carrier trapped elsewhere 0.5 eV. Charges that weren't tried can be lower, as the film itself can trap further carriers. A bond is any contact within 0.45 Å of the covalent radii's sum that no third atom bridges at over 80°. Formation energies have the Fermi level at the method's own valence edge, and exchange atoms with fcc Pb and fcc Al. They leave out what the glass itself gained, where undoing the defect shows a gain. If the Pb held all the change, its formal valence would be the charge plus 3. An atom's spin or share is that in its Voronoi cell.", "charges_tried": ["+1", "0", "−1"], "site": "2 of 6", "place_angstrom": [8.52, 5.2, 7.94], "bonds_of_the_Al_that_was_there_in_r2scan": "O at 1.72, O at 1.77, O at 1.79, O at 1.80 Å", "the_host_cells_atoms_by_number_of_bonds_in_r2scan": {"Al": {"4": 7, "5": 10, "6": 3}, "O": {"2": 1, "3": 44, "4": 24, "5": 1}, "Zr": {"5": 1, "6": 4, "7": 10, "8": 5}}, "structure_before_relaxing_made_from_the_r2scan_host": {"lattice_angstrom": [[10.906, -0.056, -0.169], [-0.057, 10.584, 0.031], [-0.17, 0.031, 10.558]], "positions_angstrom": {"Al1": [3.55, 3.93, 9.39], "Al2": [6.1, 5.06, 1.66], "Al3": [6.37, 8.73, 8.16], "Al4": [2.34, 6.41, 5.36], "Al5": [7.37, 2.56, -0.12], "Al6": [3.26, 8.27, 7.89], "Al7": [9.19, 10.02, 7.3], "Al8": [7.34, 7.09, 10.39], "Al9": [6.21, 3.18, 7.43], "Al10": [3.85, 9.82, 2.45], "Al11": [1.69, 1.82, 9.35], "Al12": [5.55, 7.2, 3.31], "Al13": [10.15, 10.46, 10.35], "Al14": [10.39, 1.71, 5.35], "Al15": [9.75, 10.48, 2.83], "Al16": [2.32, 9.44, 0.17], "Al17": [3.51, 9.02, 5.2], "Al18": [0.51, 7.87, 9.12], "Al19": [1.7, 11.08, 6.83], "O20": [8.63, 7.05, 11.61], "O21": [9.28, 9.27, 5.56], "O22": [7.06, 4.76, 7.01], "O23": [3.32, 0.02, 4.25], "O24": [10.43, 8.75, 7.73], "O25": [4.67, 5.93, 2.3], "O26": [8.99, 6.41, 6.73], "O27": [6.18, 1.02, -0.25], "O28": [7.41, 1.8, 1.68], "O29": [6.36, 7.21, 7.3], "O30": [5.49, 0.22, 2.3], "O31": [6.04, 6.27, 0.26], "O32": [1.94, 3.55, 8.69], "O33": [9.99, 4.17, 8.03], "O34": [9.24, 3.93, 2.27], "O35": [2.39, 9.46, 6.8], "O36": [4.09, 9.04, 0.71], "O37": [6.7, 1.2, 4.71], "O38": [6.93, 7.88, 4.49], "O39": [4.21, 8.38, 3.57], "O40": [0.64, 4.02, 0.69], "O41": [9.15, 10.62, 1.08], "O42": [0.5, 9.16, -0.08], "O43": [4.7, 9.33, 8.39], "O44": [0.96, 0.86, 5.25], "O45": [6.14, 3.69, 0.49], "O46": [4.06, 6.75, 8.67], "O47": [0.84, 3.34, 3.15], "O48": [7.54, 2.78, 8.6], "O49": [1.65, 8.02, 4.74], "O50": [10.92, 3.38, 5.59], "O51": [9.26, 1.2, 6.61], "O52": [9.32, 6.59, 4.29], "O53": [0.67, 1.4, 7.9], "O54": [0.88, 6.72, 7.64], "O55": [3.35, 5.02, 0.09], "O56": [2.49, 0.24, 9.57], "O57": [-0.05, 6.53, 10.08], "O58": [3.41, 3.38, 2.35], "O59": [6.54, 8.3, 1.95], "O60": [11.32, 0.77, 2.28], "O61": [11.07, 1.51, 10.19], "O62": [7.11, 5.95, 2.95], "O63": [2.27, 8.2, 9.41], "O64": [4.89, 4.11, 8.3], "O65": [5.38, 5.88, 4.95], "O66": [2.07, 9.42, 2.02], "O67": [2.35, 6.92, 1.37], "O68": [2.64, 5.55, 3.83], "O69": [3.66, 2.33, 10.12], "O70": [8.97, 2.99, 10.47], "O71": [9.2, 0.17, 8.93], "O72": [9.46, 1.5, 3.8], "O73": [3.62, 7.45, 6.23], "O74": [7.02, 8.71, 9.83], "O75": [3.27, 2.56, 4.76], "O76": [5.43, 3.31, 5.74], "O77": [3.28, 1.29, 7.22], "O78": [8.42, 4.11, 4.71], "O79": [0.2, 5.95, 2.46], "O80": [8.19, 5.76, 9.53], "O81": [10.3, 8.76, 2.85], "O82": [5.84, 3.52, 2.98], "O83": [8.05, 9.89, 3.18], "O84": [5.15, 9.82, 5.7], "O85": [5.7, 1.45, 7.48], "O86": [7.44, 9.72, 7.21], "O87": [2.92, 5.02, 6.4], "O88": [0.59, 5.84, 5.43], "O89": [3.26, 0.96, 1.84], "Zr90": [4.24, 4.26, 4.19], "Zr91": [4.08, 6.97, 0.2], "Zr92": [8.42, 7.77, 2.87], "Zr93": [4.92, 5.83, 7.11], "Zr94": [7.63, 2.58, 3.56], "Zr95": [2.12, 1.52, 3.42], "Zr96": [1.18, 7.86, 2.78], "Zr97": [10.49, 2.47, 1.46], "Zr98": [7.51, 5.91, 5.24], "Zr99": [4.69, 1.32, 5.65], "Zr100": [6.97, 10.15, 1.22], "Zr101": [7.13, 9.82, 5.18], "Zr102": [10.48, 7.59, 5.98], "Zr103": [9.57, 2.16, 8.51], "Zr104": [4.47, 0.68, 8.89], "Zr105": [0.96, 4.65, 7.22], "Zr106": [4.93, 2.12, 1.46], "Zr107": [10.36, 4.63, 3.93], "Zr108": [2.13, 4.92, 1.82], "Zr109": [9.77, 5.38, 10.95], "Pb110": [8.52, 5.2, 7.94]}}, "gap_in_hse06_ev": 5.45, "gap_in_r2scan_ev": 4.21, "levels": [{"charges": "+1/0", "above_valence_edge_in_hse06_ev": 2.33, "below_conduction_edge_in_hse06_ev": 3.12, "above_valence_edge_in_r2scan_ev": 1.4}, {"charges": "0/−1", "above_valence_edge_in_hse06_ev": 1.29, "below_conduction_edge_in_hse06_ev": 4.16, "above_valence_edge_in_r2scan_ev": 0.62}, {"charges": "+1/−1", "above_valence_edge_in_hse06_ev": 1.81, "below_conduction_edge_in_hse06_ev": 3.64, "above_valence_edge_in_r2scan_ev": 1.01}], "vertical_levels": [{"from_charge": "+1", "to_charge": "0", "above_valence_edge_in_hse06_ev": 3.86, "below_conduction_edge_in_hse06_ev": 1.59}, {"from_charge": "0", "to_charge": "+1", "above_valence_edge_in_hse06_ev": 0.45, "below_conduction_edge_in_hse06_ev": 5.0}, {"from_charge": "0", "to_charge": "−1", "above_valence_edge_in_hse06_ev": 2.5, "below_conduction_edge_in_hse06_ev": 2.94}, {"from_charge": "−1", "to_charge": "0", "above_valence_edge_in_hse06_ev": 0.32, "below_conduction_edge_in_hse06_ev": 5.13}], "u_by_charge_in_hse06_ev": {"0": -1.04}, "states_in_hse06": [{"charge": "+1", "unpaired_electrons": 0, "lowest_of_the_charges_tried_at_fermi_levels": "below 1.81 eV", "formation_energy_in_r2scan_ev": 5.05, "correction_included_in_hse06_ev": 0.34, "bonds_of_the_added_Pb": "O at 2.01, O at 2.05, O at 2.21, O at 2.26, O at 2.28, O at 2.36 Å", "unpaired_electrons_tried_in_either_method": [0], "starts": {"HSE06": 1, "r²SCAN": 12}, "largest_force_ev_per_angstrom": 0.011, "relaxed_positions_of_atoms_that_moved_over_0.15_angstrom": {"Al3": [6.43, 8.75, 8.41], "Al5": [7.58, 3.32, -0.33], "Al8": [7.0, 7.56, 11.07], "O20": [8.63, 7.27, 11.71], "O22": [6.95, 4.85, 6.86], "O24": [10.54, 8.81, 7.6], "O26": [8.97, 6.5, 6.51], "O27": [5.93, 0.89, -0.11], "O28": [7.31, 1.79, 1.85], "O29": [6.57, 7.05, 7.97], "O34": [9.36, 4.1, 2.05], "O37": [6.68, 1.15, 4.85], "O40": [0.61, 4.25, 0.61], "O48": [7.56, 2.97, 8.49], "O57": [-0.81, 6.7, 9.66], "O67": [2.22, 6.92, 1.28], "O70": [8.93, 2.51, 10.45], "O74": [7.0, 8.98, 10.07], "O78": [8.47, 4.08, 4.57], "O79": [0.25, 6.07, 2.54], "O80": [8.1, 5.04, 10.19], "O81": [10.4, 8.85, 2.98], "O83": [8.08, 9.97, 3.3], "Zr92": [8.48, 7.94, 3.03], "Zr94": [7.52, 2.47, 3.67], "Zr97": [10.57, 2.57, 1.31], "Zr98": [7.53, 5.78, 5.05], "Zr100": [7.03, 10.37, 1.26], "Zr109": [9.85, 5.66, 11.24], "Pb110": [8.45, 5.66, 8.26]}}, {"charge": "0", "unpaired_electrons": 1, "carriers": "on or beside the defect", "formation_energy_in_r2scan_ev": 6.45, "bonds_of_the_added_Pb": "O at 2.16, O at 2.22, O at 2.26, O at 2.48 Å", "atoms_with_most_spin": [{"atom": "Pb110", "spin": 0.31}, {"atom": "O80", "spin": 0.13, "from_the_added_atom_angstrom": 2.6, "bonds": "Al at 1.86, Al at 2.00, Zr at 2.05 Å"}, {"atom": "O22", "spin": 0.12, "from_the_added_atom_angstrom": 2.2, "bonds": "Al at 1.88, Zr at 2.11, Pb at 2.22, Zr at 2.26 Å"}, {"atom": "O57", "spin": 0.12, "from_the_added_atom_angstrom": 2.5, "bonds": "Al at 1.79, Zr at 1.98, Pb at 2.48 Å"}], "unpaired_electrons_tried_in_either_method": [1], "starts": {"HSE06": 3, "r²SCAN": 19}, "largest_force_ev_per_angstrom": 0.028, "relaxed_positions_of_atoms_that_moved_over_0.15_angstrom": {"Al2": [6.3, 5.32, 1.26], "Al5": [7.5, 3.11, -0.01], "Al8": [7.08, 7.74, 10.87], "O20": [8.65, 7.34, 11.58], "O22": [6.9, 4.81, 6.85], "O25": [4.78, 6.08, 1.99], "O26": [8.96, 6.46, 6.57], "O27": [5.95, 1.0, -0.14], "O28": [7.38, 1.99, 1.64], "O29": [6.35, 7.21, 7.49], "O31": [6.07, 6.54, -0.08], "O33": [10.11, 4.05, 8.01], "O40": [0.56, 4.19, 0.67], "O45": [5.85, 3.74, 0.5], "O46": [3.91, 6.69, 8.6], "O48": [7.5, 3.06, 8.68], "O57": [-0.67, 6.55, 9.82], "O59": [6.69, 8.48, 1.79], "O62": [7.1, 6.04, 2.8], "O68": [2.75, 5.62, 3.74], "O69": [3.51, 2.31, 10.06], "O70": [9.03, 2.61, 10.45], "O74": [7.0, 9.11, 9.85], "O80": [7.83, 4.91, 10.86], "O82": [5.74, 3.26, 3.19], "Zr92": [8.44, 7.92, 2.93], "Zr100": [7.04, 10.45, 1.17], "Zr109": [9.72, 5.55, 11.3], "Pb110": [8.37, 5.46, 8.38]}}, {"charge": "−1", "unpaired_electrons": 0, "carriers": "on or beside the defect", "lowest_of_the_charges_tried_at_fermi_levels": "above 1.81 eV", "formation_energy_in_r2scan_ev": 7.07, "correction_included_in_hse06_ev": -0.15, "bonds_of_the_added_Pb": "O at 2.20, O at 2.24, O at 2.47 Å", "unpaired_electrons_tried_in_either_method": [0, 2], "starts": {"HSE06": 1, "r²SCAN": 29}, "largest_force_ev_per_angstrom": 0.026, "relaxed_positions_of_atoms_that_moved_over_0.15_angstrom": {"Al2": [6.28, 5.27, 1.3], "Al5": [7.49, 3.15, 0.0], "Al8": [7.06, 7.71, 10.86], "O20": [8.63, 7.29, 11.56], "O22": [6.85, 4.85, 6.84], "O25": [4.77, 6.05, 2.02], "O26": [8.93, 6.53, 6.53], "O27": [5.91, 0.94, -0.14], "O28": [7.35, 1.99, 1.59], "O29": [6.32, 7.24, 7.49], "O31": [6.04, 6.51, -0.07], "O33": [10.14, 4.06, 8.03], "O34": [9.36, 3.81, 2.35], "O45": [5.77, 3.72, 0.43], "O46": [3.9, 6.7, 8.59], "O48": [7.47, 3.03, 8.7], "O57": [-0.45, 6.55, 9.98], "O59": [6.68, 8.46, 1.78], "O69": [3.49, 2.3, 10.06], "O70": [9.05, 2.75, 10.46], "O74": [7.0, 9.08, 9.83], "O80": [7.74, 4.86, 11.08], "O82": [5.78, 3.33, 3.13], "O87": [3.01, 5.01, 6.25], "Zr100": [7.04, 10.44, 1.16], "Zr109": [9.7, 5.47, 11.24], "Pb110": [8.1, 5.81, 8.44]}}]}